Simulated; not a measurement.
{"material": "P6₃/mmc Tl(10-10) on P4/mmm TiAl(110)", "family": "joints between two conductors", "design": {"substrate": "TiAl", "film": "Tl", "fit": 1}, "method": "One abrupt interface between two stoichiometric slabs in vacuum, at 0 K, with the film strained to the substrate. Indices are on the axes of each space group's standard setting. Each crystal was relaxed beforehand in r²SCAN+rVV10 in VASP. The learned potential PET-MAD ranked its faces and endings, and with D3 chose the arrangement, and but for magnetic metals and some other magnets set the film's thinning and inner displacements and each slab's far face, which DFT holds as they are. r²SCAN+rVV10 in our DFT code (PAW, 480 eV, dipole correction) relaxed up to 6 Å on each side of the interface, and the same atoms of each slab alone, for up to three pairs of endings. The values are those of the pair with the highest work of separation less the cost of its two cuts, which is the potential's less what the bare slabs gain in DFT.", "check_against_measurements": {"summary": "The works were compared with published values for 30 pairs. The 6 pairs of solid elements, whose values rest on estimated surface energies, were 0.27 J/m² off (root mean square), but the 24 of a metal on a carbide, nitride or boride, mostly measured as liquid drops and then raised by 28% (the median by which the solid metals' calculated surface energies exceed their liquids' measured surface tensions), were 1.3 J/m² too high on average, and their differences hardly beat predicting none (1.15 against 1.26 J/m²). The work functions of 41 faces, nearly all of elements, were 0.31 eV off, and 0.11 eV too low on average. Works between other compounds, and the distance, are unchecked. About a fifth of the library was added after this comparison: most of its magnets, ordered alloys and semimetals, every crystal of over 24 atoms, and those with Pr, Nd or a noble gas.", "properties": {"work of separation": {"bar": "missed, with an error in a change of 1.18 J/m², against a bar of 0.45 and 1.44 for predicting no change", "least_change_taken_as_resolved": "1.45 J/m²"}, "contact potential": {"bar": "missed, with an error in a change of 0.41 eV, against a bar of 0.30 and 0.82 for predicting no change", "least_change_taken_as_resolved": "0.45 eV"}}}, "warnings": ["Nothing tests how far the two crystals would react in time, or whether this interface could be grown. Other faces, endings or oxygen contents can give very different values."], "caution": "Some of these results are doubtful; see the notes after them.", "substrate": {"formula": "TiAl", "space_group": "P4/mmm", "lattice_lengths_A": [2.806, 2.806, 4.061], "face": "(110)", "cells_in_the_ending": 1, "outer_planes_before_relaxing": "TiAl, TiAl at 2.0 Å", "on_the_relaxed_bare_face": "each element's outermost atom lies at a depth of 0.0 Å for Al and 0.0 Å for Ti", "bare_work_function_eV": 4.2}, "film": {"formula": "Tl", "space_group": "P6_3/mmc", "lattice_lengths_A": [3.499, 3.499, 5.533], "face": "(10-10)", "cells_in_the_ending": 1, "outer_planes_before_relaxing": "Tl, Tl at 1.0 Å", "note": "The lattice lengths are the unstrained crystal's, and the bare levels the strained film's.", "bare_work_function_eV": 3.58}, "fit": "5 cells of Tl(10-10) on 6 of TiAl(110), with [2-423] along [1-1-2], in 96.7 Å² and 112 atoms; the film is strained by +2.1% and −2.2% in the plane and +0.0% along its normal", "values": {"work_of_separation_J_per_m2": 1.55, "shortest_distance_across_A": 2.92, "contact_potential_eV": -0.61}, "standard_errors": {}, "definitions": {"work_of_separation_J_per_m2": "The energy to part the interface into two relaxed slabs, with the film still strained.", "shortest_distance_across_A": "The shortest distance between an atom of the substrate and one of the film.", "contact_potential_eV": "The film's work function less the substrate's, on the bare faces that join."}, "search": ["the learned potential PET-MAD, with D3's dispersion, relaxed 32 placings, and has a work of separation of 1.77 J/m² for this one", "TiAl ends, before relaxing and in one cell of its face, in TiAl, TiAl at 2.0 Å", "Tl ends, before relaxing and in one cell of its face, in Tl, Tl at 1.0 Å", "TiAl's (110) is (100) on the fcc-like axes that are often used for it"], "other_endings": [], "bonding": "shortest distance across 2.92 Å (Tl–Ti, the film's atom first); contacts within 1.17 times their covalent radii and 0.7 Å of both atoms' shortest: Tl–Ti 16.5 per nm² at 2.92–3.50 Å, Tl–Al 8.3 per nm² at 3.00–3.11 Å", "structure": {"cell_A": [[3.969, 8.123, 0.0], [-7.937, 8.123, 0.0], [0.0, 0.0, 35.84]], "symbols": "Ti Al Ti Al Ti Al Ti Al Ti Al Ti Al Ti Al Ti Al Ti Al Ti Al Ti Al Ti Al Ti Al Ti Al Ti Al Ti Al Ti Al Ti Al Ti Al Ti Al Ti Al Ti Al Ti Al Ti Al Ti Al Ti Al Ti Al Ti Al Ti Al Ti Al Ti Al Ti Al Ti Al Ti Al Ti Al Ti Al Tl Tl Tl Tl Tl Tl Tl Tl Tl Tl Tl Tl Tl Tl Tl Tl Tl Tl Tl Tl Tl Tl Tl Tl Tl Tl Tl Tl Tl Tl Tl Tl Tl Tl Tl Tl Tl Tl Tl Tl", "substrate_atoms": 72, "positions_from_the_learned_potential_A": [[-1.99, 4.06, 7.0], [-0.0, 6.09, 7.0], [0.0, 12.18, 8.97], [-1.98, 6.09, 8.94], [-1.98, 4.06, 10.94], [-3.97, 6.09, 10.94], [-3.97, 4.06, 12.89], [-1.98, 6.09, 12.9], [-1.98, 4.05, 14.85], [-3.96, 6.09, 14.88], [-3.96, 4.06, 16.88], [-1.98, 6.07, 16.78], [-1.99, 8.12, 7.0], [-0.0, 10.15, 7.0], [-3.97, 8.12, 8.97], [-1.98, 10.15, 8.94], [-1.98, 8.12, 10.94], [-3.97, 10.15, 10.94], [-3.96, 8.12, 12.89], [-1.99, 10.15, 12.9], [-1.98, 8.13, 14.87], [-3.97, 10.15, 14.89], [-3.97, 8.12, 16.9], [-2.0, 10.18, 16.81], [-1.99, 12.18, 7.0], [-3.97, 6.09, 7.0], [-3.97, 12.18, 8.97], [-1.98, 14.21, 8.94], [-1.98, 12.18, 10.94], [-3.97, 14.21, 10.94], [-3.97, 12.18, 12.89], [-1.98, 14.21, 12.9], [-1.99, 12.19, 14.86], [-3.97, 14.22, 14.88], [-3.97, 12.19, 16.89], [-5.94, 6.09, 16.76], [-5.96, 8.12, 7.0], [-3.97, 10.15, 7.0], [-3.97, 16.24, 8.97], [-5.95, 10.15, 8.94], [-5.95, 8.12, 10.94], [-0.0, 2.03, 10.94], [-7.94, 8.12, 12.89], [-5.95, 10.15, 12.9], [-5.94, 8.12, 14.85], [0.01, 2.03, 14.88], [-7.93, 8.13, 16.86], [-5.94, 10.13, 16.78], [1.98, 4.06, 7.0], [-3.97, 14.21, 7.0], [0.0, 4.06, 8.97], [1.98, 6.09, 8.94], [1.98, 4.06, 10.94], [-0.0, 6.09, 10.94], [0.0, 4.06, 12.89], [1.98, 6.09, 12.9], [1.99, 4.07, 14.86], [-0.0, 6.09, 14.89], [-0.01, 4.05, 16.89], [1.97, 6.13, 16.8], [1.98, 8.12, 7.0], [-0.0, 2.03, 7.0], [0.0, 8.12, 8.97], [1.98, 10.15, 8.94], [1.98, 8.12, 10.94], [-0.0, 10.15, 10.94], [-0.0, 8.12, 12.89], [1.98, 10.15, 12.9], [1.98, 8.13, 14.86], [-0.01, 10.15, 14.89], [-0.0, 8.13, 16.9], [1.99, 10.15, 16.77], [-7.15, 8.71, 28.84], [-4.39, 7.08, 27.93], [3.16, 7.9, 25.82], [-5.96, 6.28, 24.91], [-7.03, 8.76, 22.66], [-4.22, 7.12, 22.04], [-3.68, 14.57, 19.21], [-4.44, 5.63, 19.33], [-1.6, 5.46, 28.84], [1.17, 3.83, 27.93], [-3.19, 4.65, 25.82], [-0.41, 3.03, 24.91], [-1.4, 5.56, 22.67], [1.29, 3.85, 22.02], [-1.33, 4.81, 19.5], [-0.4, 1.64, 19.3], [-3.98, 10.33, 28.84], [-1.21, 8.7, 27.93], [-5.57, 9.52, 25.82], [-2.79, 7.9, 24.91], [-3.87, 10.39, 22.75], [-1.1, 8.82, 21.96], [-5.3, 8.93, 19.55], [-2.1, 8.04, 19.14], [1.58, 7.08, 28.84], [-3.59, 13.58, 27.93], [-0.01, 6.27, 25.82], [-5.17, 12.77, 24.91], [1.73, 7.18, 22.79], [-3.49, 13.63, 22.05], [1.14, 7.23, 19.61], [-5.95, 12.17, 19.09], [-0.8, 11.96, 28.84], [-2.01, 2.2, 27.93], [-2.39, 11.15, 25.82], [0.39, 9.52, 24.91], [-0.65, 12.03, 22.64], [-1.91, 2.26, 21.95], [-2.84, 11.27, 19.62], [0.26, 10.42, 19.26]], "relaxed_positions_A": [[-1.99, 4.06, 7.0], [-0.0, 6.09, 7.0], [0.0, 12.18, 8.97], [-1.98, 6.09, 8.94], [-1.98, 4.06, 10.94], [-3.97, 6.09, 10.94], [-3.97, 4.06, 12.89], [-1.98, 6.09, 12.92], [-1.98, 4.04, 14.87], [-3.96, 6.08, 14.91], [-3.97, 4.05, 16.89], [-1.97, 6.06, 16.79], [-1.99, 8.12, 7.0], [-0.0, 10.15, 7.0], [-3.97, 8.12, 8.97], [-1.98, 10.15, 8.94], [-1.98, 8.12, 10.94], [-3.97, 10.15, 10.94], [-3.96, 8.12, 12.89], [-1.99, 10.15, 12.92], [-1.99, 8.12, 14.88], [-3.97, 10.15, 14.93], [-3.96, 8.09, 16.92], [-2.01, 10.17, 16.82], [-1.99, 12.18, 7.0], [-3.97, 6.09, 7.0], [-3.97, 12.18, 8.97], [-1.98, 14.21, 8.94], [-1.98, 12.18, 10.94], [-3.97, 14.21, 10.94], [-3.97, 12.18, 12.89], [-1.98, 14.21, 12.92], [-1.99, 12.19, 14.87], [-3.98, 14.22, 14.91], [-3.98, 12.21, 16.91], [-5.95, 6.09, 16.77], [-5.96, 8.12, 7.0], [-3.97, 10.15, 7.0], [-3.97, 16.24, 8.97], [-5.95, 10.15, 8.94], [-5.95, 8.12, 10.94], [-0.0, 2.03, 10.94], [-7.94, 8.12, 12.89], [-5.95, 10.15, 12.92], [-5.94, 8.11, 14.87], [0.01, 2.02, 14.9], [-7.93, 8.13, 16.87], [-5.93, 10.12, 16.79], [1.98, 4.06, 7.0], [-3.97, 14.21, 7.0], [0.0, 4.06, 8.97], [1.98, 6.09, 8.94], [1.98, 4.06, 10.94], [-0.0, 6.09, 10.94], [0.0, 4.06, 12.89], [1.98, 6.09, 12.92], [1.98, 4.06, 14.87], [-0.01, 6.09, 14.92], [-0.0, 4.02, 16.9], [1.96, 6.12, 16.8], [1.98, 8.12, 7.0], [-0.0, 2.03, 7.0], [0.0, 8.12, 8.97], [1.98, 10.15, 8.94], [1.98, 8.12, 10.94], [-0.0, 10.15, 10.94], [-0.01, 8.12, 12.89], [1.98, 10.15, 12.92], [1.97, 8.13, 14.87], [-0.02, 10.15, 14.91], [-0.02, 8.15, 16.92], [1.98, 10.14, 16.77], [-7.14, 8.75, 28.88], [-4.37, 7.12, 27.97], [3.18, 7.94, 25.87], [-5.95, 6.32, 24.95], [-7.05, 8.74, 22.77], [-4.16, 7.16, 22.08], [-3.67, 14.55, 19.23], [-4.45, 5.63, 19.35], [-1.58, 5.5, 28.88], [1.19, 3.87, 27.97], [-3.17, 4.69, 25.87], [-0.39, 3.07, 24.95], [-1.37, 5.59, 22.86], [1.31, 3.85, 22.07], [-1.28, 4.85, 19.59], [-0.38, 1.66, 19.33], [-3.96, 10.38, 28.88], [-1.19, 8.75, 27.97], [-5.55, 9.57, 25.87], [-2.77, 7.94, 24.95], [-3.89, 10.4, 22.92], [-1.09, 8.9, 22.01], [-5.27, 8.95, 19.6], [-2.08, 8.01, 19.19], [1.59, 7.13, 28.88], [-3.58, 13.62, 27.97], [0.01, 6.32, 25.87], [-5.15, 12.82, 24.95], [1.71, 7.21, 22.9], [-3.47, 13.62, 22.13], [1.16, 7.23, 19.68], [-5.96, 12.17, 19.11], [-0.79, 12.0, 28.88], [-1.99, 2.25, 27.97], [-2.37, 11.19, 25.87], [0.4, 9.57, 24.95], [-0.62, 12.09, 22.81], [-1.89, 2.32, 22.04], [-2.84, 11.27, 19.72], [0.28, 10.42, 19.3]], "largest_force_eV_per_A": 0.018}, "notes_on_the_results": {"warnings": ["The joined cell has rearranged, moving an atom of Tl in Tl by 2.0 Å, and another search could end elsewhere."]}, "run_times": ["structure search with the learned potential PET-MAD and D3 (112 atoms): 161 s on 16 vCPUs (AMD EPYC).", "r²SCAN+rVV10 relaxation of a slab in our DFT code, 3 runs (40 to 112 atoms): 33 to 171 s each on 16 vCPUs (AMD EPYC, Intel Xeon).", "r²SCAN+rVV10 single point of a slab in our DFT code, 3 runs (40 to 112 atoms): 47 to 148 s each on 16 vCPUs (AMD EPYC, Intel Xeon)."]}